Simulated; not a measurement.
{"formula": "Cu3Ag", "space_group": "Cmmm", "property": "Bader charges", "method": {"name": "r²SCAN, with Bader's analysis of the density", "program": "our DFT code", "known_error": "In our tests on over 100 crystals, our DFT code's and VASP's mean charges of an element differed by 0.01 e in the median, and by about 0.3 e at most, in perchlorates, where our DFT code's match a calculation with all the electrons."}, "notes": ["A Bader charge is not an oxidation state: in a salt it's usually smaller, and in an alloy it also counts how the atoms share the space.", "Our own script averages the atoms' charges, and gives any maximum of the density on a bond between two like atoms of a non-metal or metalloid to those atoms.", "Electrons between the atoms, as in an electride, count as an atom's unless the density has a maximum there."], "caution": "The crystal's structure or ground state is in some doubt; see the notes after the results.", "values": {"mean_charges_e": {"Cu": 0.04, "Ag": -0.12}, "mean_basin_volumes_Å3": {"Cu": 12.1, "Ag": 15.6}}, "structure": {"cell": {"a": 5.44, "b": 14.135, "c": 2.697}, "sites": [["Cu", "4e", 0.25, 0.25, 0], ["Cu", "4g", 0.2191, 0, 0], ["Cu", "4j", 0, 0.1296, 0.5], ["Ag", "4j", 0, 0.3802, 0.5]], "relaxed_in": "r²SCAN", "starting_structure": "a calculated one from the Open Quantum Materials Database"}, "ground_state": {"method": "r²SCAN", "program": "our DFT code", "energy_above_hull_meV_per_atom": 100, "magnetic_order": "none"}, "notes_on_the_results": {"notes": ["The remaining notes are on the crystal's structure and ground state.", "Another structure of this formula, one from OQMD in space group P4/nmm, lies 42 meV per atom below the crystal."]}, "run_times": {"this_property": ["Our DFT code, r²SCAN single point with Bader charges (8 atoms, 900 k-points): 68 s on 4 vCPUs (Intel Xeon)."]}}